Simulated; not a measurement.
{"formula": "TlFeBr4", "space_group": "Pnna", "property": "magnetocrystalline anisotropy and orbital moments", "method": {"name": "r²SCAN with spin–orbit coupling, in the projected form, by second variation, without the spins' canting", "program": "dft", "known_error": "On insulators with first-row d³ or high-spin d⁵ ions in our tests, it missed the measured anisotropy by up to 0.35 meV per magnetic atom. On eight of those in the DFT code, second variation missed by up to 0.13 meV, which was half of that crystal's measured value, and gave the wrong sign for one with a tiny anisotropy. r²SCAN has no unique form for spins that can tilt. On 60 random magnets with small cells, in the DFT code but with older PAW data and coarser k-meshes, the spin–orbit part in its multicollinear form, which we trust less, differed from the projected form's by a median of 21%, and had the other sign for 6."}, "notes": ["These values belong to the calculated collinear order, which may well not be the real one, and another order would have others.", "In the calculated order, spins are opposed in all of the Fe–Fe pairs at 5.21 Å and in none at 5.34 Å. The real crystal's pattern can be another.", "The anisotropy is for 0 K, and includes the dipolar energy. We haven't tested the orbital moments against measurements.", "An element's sites are numbered as they come in the structure.", "The remaining notes are on the crystal's structure and ground state.", "In our tests on five chlorides and bromides, the gap in r²SCAN with a U was up to 1.5 eV too narrow.", "r²SCAN+U+rVV10 can choose the wrong magnetic order, or give one to a crystal that really has none."], "caution": "Some of these results are doubtful; see the notes after them.", "values": {"anisotropy_constant_MJ_per_m3": 0.023, "anisotropy_energy_meV_per_magnetic_atom": 0.029, "easy_axis": "c", "hard_axis": "a", "direction_is_clear_of_the_known_error": false, "orbital_moments_μB": {"spins along c": {"Fe": 0.067, "Br1": 0.013, "Br2": 0.015}, "spins along b": {"Fe": 0.066, "Br1": 0.015, "Br2": 0.012}}}, "structure": {"cell": {"a": 7.732, "b": 10.047, "c": 10.108}, "sites": [["Tl", "4d", 0.1695, 0.25, 0.25], ["Fe", "4c", 0.25, 0, 0.6819], ["Br", "8e", 0.0097, 0.0485, 0.8176], ["Br", "8e", 0.1644, 0.6819, 0.9497]], "relaxed_in": "r²SCAN+U+rVV10 (U = 2.5 eV on Fe)", "starting_structure": "a measured one from the Crystallography Open Database"}, "ground_state": {"method": "r²SCAN+U+rVV10", "program": "dft", "energy_above_hull_meV_per_atom": 6, "magnetic_order": "antiferromagnetic"}, "notes_on_the_results": {"notes": ["Spin–orbit coupling is added to the collinear state by second variation. In r²SCAN the spin moments within atomic spheres are Fe ±3.78, Br1 ±0.14, Br2 ±0.15 μB. This calculation leaves out the U, so its moments and gap differ from the ground state's. Without spin–orbit coupling, and on a rough k-mesh, the gap is about 1.7 eV.", "The easiest direction comes out as c. Spins along b cost 0.0288 meV per magnetic atom more, and along a, the hardest, 0.1736. The barrier between the first two is K = 0.0235 MJ/m³, to within about 0.0030 from the k-points and their smearing. K is less than semilocal functionals usually miss by in an insulator, so which direction is easier isn't settled.", "In meV per magnetic atom, the energy along b less that along c is made of −0.0042 from spin–orbit coupling in second variation and +0.0330 from the dipolar fields between the atoms (without a sample's shape). Half the change in each element's spin–orbit energy is Tl +0.0187, Fe +0.0415, Br −0.0594. That splits what two elements cause together equally between them, and would add up to the first part if second order were exact.", "Orbital moments are means over a site's atoms, projected on orthogonalised (Löwdin) atomic orbitals, in second variation, and positive where parallel to the atom's spin.", "The elements' parts nearly cancel, so second variation may be far off a self-consistent result.", "The dipolar part is summed over the spin density of the run without spin–orbit coupling. It leaves out each atom's field on itself, taking an atom to be all the points that lie nearest to it. With touching spheres as the atoms, it would be +0.0329 meV per magnetic atom, in place of +0.0330.", "In its projected form, r²SCAN sees the spin density only along the direction that is being tested, so a tilt of the spins away from that direction has no exchange field. Symmetry lets the spins cant when they lie along some of these directions. The projected form leaves out the energy of that canting, which can exceed the whole anisotropy, and reverse its sign. Second variation in the multicollinear form, which includes canting but can also give an ion a false anisotropy, above all one of spin ½, would make the whole energy along b less that along c +0.0221 meV per magnetic atom, in place of +0.0288.", "The finest k-mesh has 216 points, with a smearing of 0.05 eV. The directions are compared by their free energies at that smearing. The PAW data and the cutoff, of 561 eV, are the defaults of the DFT code."]}, "run_times": {"this_property": ["r²SCAN single point (24 atoms, 3×3×3 k-mesh, spin-polarised): 16 s on 8 vCPUs (Intel Xeon).", "NumPy and SciPy, dipolar sum over the spin density: 19 s on 8 vCPUs (Intel Xeon).", "r²SCAN single point with force-theorem magnetic anisotropy, continued from the converged state, 2 runs (24 atoms, 3×3×3 k-mesh, 6×6×6 k-mesh for the non-self-consistent bands, spin-polarised): 3.3 to 4.8 min each on 8 vCPUs (Intel Xeon).", "Together these used 70 vCPU-minutes."]}}